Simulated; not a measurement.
{"formula": "Ni7Pt", "space_group": "Fm-3m", "property": "phonon spectrum", "method": {"name": "harmonic phonons by finite displacements in r²SCAN", "program": "The DFT code for the forces and phonopy 4.13 for the interpolation, with our own scripts for the force constants and sums", "known_error": "In our tests on crystals that r²SCAN makes magnetic metals, the highest optical frequency at Γ, without any longitudinal shift, was typically 4% from the measured one and at worst 19% (12 crystals), but it gave a stable ferromagnet (hcp Co) a large imaginary mode in two programs."}, "notes": ["The force constants are from frozen waves at 6 distinct wavevectors, on a superlattice that is at least 14 Å across.", "The electrons are smeared by 0.15 eV, which weakens any anomaly that comes from the Fermi surface.", "The sums over the modes are given whether or not the crystal survives to each temperature, and leave out anharmonicity, thermal expansion, the electrons' part and the spins' part.", "The k-points can move a metal's low modes far: in our tests a denser mesh raised one by half in one metal, and made a large imaginary one real in another.", "The spectrum is that of this magnetic state, and weak moments that the real metal lacks could hide an instability.", "An instability that the Fermi surface causes between the calculated wavevectors could be missed, as could a weak one to a uniform strain.", "The Debye temperature is that of a Debye spectrum with the same mean frequency, and can lie far from the usual one, which rests on the sound waves.", "The dispersion's lines are in the reciprocal axes of the conventional cell, and run from Γ up to the wave that doubles the primitive cell. A point with * is interpolated, which is least sure for the lowest branches, and can make a real mode imaginary.", "The values leave out spin–orbit coupling.", "The remaining notes are on the crystal's structure and ground state.", "r²SCAN can give a metal moments that are too large, or that the real one lacks, and can choose the wrong order."], "values": {"has_imaginary_modes": false, "highest_frequency_cm-1": 298, "optical_frequencies_at_gamma_cm-1": [114, 114, 114, 142, 142, 156, 156, 156, 194, 194, 194, 238, 238, 238, 260, 265, 265, 265, 298, 298, 298], "frequencies_at_zone_boundary_cm-1": {"L": [85, 85, 103, 103, 148, 148, 151, 164, 164, 166, 180, 180, 195, 195, 218, 233, 237, 241, 241, 253, 253, 280, 283, 283], "X": [114, 114, 140, 140, 141, 145, 145, 150, 159, 178, 194, 198, 198, 199, 218, 226, 229, 229, 244, 257, 257, 268, 268, 285]}, "dispersion_cm-1": {"(ζ, 0, 0)": {"ζ = 0": [0, 0, 0, 114, 114, 114, 142, 142, 156, 156, 156, 194, 194, 194, 238, 238, 238, 260, 265, 265, 265, 298, 298, 298], "ζ = 1/4*": [41, 41, 60, 117, 117, 122, 143, 144, 157, 158, 158, 191, 191, 195, 238, 238, 239, 256, 261, 261, 261, 295, 295, 296], "ζ = 1/2": [78, 78, 116, 122, 122, 139, 142, 151, 158, 162, 162, 184, 184, 196, 242, 242, 242, 246, 251, 252, 252, 286, 286, 291], "ζ = 3/4*": [105, 105, 128, 128, 142, 145, 159, 159, 159, 168, 170, 189, 189, 196, 233, 235, 238, 238, 244, 251, 251, 276, 276, 286], "ζ = 1": [114, 114, 140, 140, 141, 145, 145, 150, 159, 178, 194, 198, 198, 199, 218, 226, 229, 229, 244, 257, 257, 268, 268, 285]}, "(ζ, ζ, 0)": {"ζ = 0": [0, 0, 0, 114, 114, 114, 142, 142, 156, 156, 156, 194, 194, 194, 238, 238, 238, 260, 265, 265, 265, 298, 298, 298], "ζ = 1/4*": [40, 58, 92, 117, 119, 128, 143, 144, 157, 160, 161, 190, 192, 192, 237, 239, 242, 252, 257, 257, 259, 291, 292, 293], "ζ = 1/2": [79, 110, 122, 128, 134, 144, 155, 160, 165, 171, 176, 181, 190, 195, 233, 237, 239, 239, 242, 246, 253, 276, 282, 283], "ζ = 3/4*": [106, 130, 132, 142, 142, 146, 153, 159, 165, 171, 191, 195, 209, 211, 215, 216, 224, 232, 243, 250, 261, 262, 272, 280], "ζ = 1": [114, 114, 140, 140, 141, 145, 145, 150, 159, 178, 194, 198, 198, 199, 218, 226, 229, 229, 244, 257, 257, 268, 268, 285]}, "(ζ, ζ, ζ)": {"ζ = 0": [0, 0, 0, 114, 114, 114, 142, 142, 156, 156, 156, 194, 194, 194, 238, 238, 238, 260, 265, 265, 265, 298, 298, 298], "ζ = 1/8*": [28, 28, 60, 115, 115, 121, 143, 143, 157, 157, 159, 193, 193, 193, 237, 239, 239, 257, 261, 262, 262, 295, 296, 296], "ζ = 1/4*": [54, 54, 115, 115, 115, 138, 144, 144, 159, 159, 163, 189, 189, 192, 235, 242, 242, 248, 253, 256, 256, 289, 291, 291], "ζ = 3/8*": [75, 75, 109, 109, 145, 146, 146, 162, 162, 165, 167, 183, 183, 195, 233, 234, 243, 243, 243, 252, 252, 282, 285, 285], "ζ = 1/2": [85, 85, 103, 103, 148, 148, 151, 164, 164, 166, 180, 180, 195, 195, 218, 233, 237, 241, 241, 253, 253, 280, 283, 283]}}, "density_of_states": {"bin_width_cm-1": 20, "percent_of_modes": [0, 0, 1, 1, 3, 6, 8, 13, 12, 12, 4, 12, 16, 6, 7]}, "mean_frequency_cm-1": 193, "mean_frequency_by_element_cm-1": {"Ni": 201, "Pt": 142}, "debye_temperature_of_the_mean_frequency_K": 371, "widest_gap_cm-1": 0, "zero_point_energy_meV_per_atom": 35.9, "vibrational_free_energy_meV_per_atom": {"50 K": 36, "100 K": 33, "200 K": 19, "298 K": -6, "600 K": -126, "1000 K": -344}, "vibrational_entropy_J_per_K_mol_atoms": {"50 K": 1.6, "100 K": 7.7, "200 K": 20.1, "298 K": 29.0, "600 K": 45.7, "1000 K": 58.3}, "isochoric_heat_capacity_J_per_K_mol_atoms": {"50 K": 4.5, "100 K": 13.8, "200 K": 21.1, "298 K": 23.1, "600 K": 24.5, "1000 K": 24.8}, "isochoric_specific_heat_at_298_K_J_per_g_K": 0.305, "mean_on_site_force_constant_N_per_m": {"Ni": 149, "Pt": 268}, "rms_displacement_along_one_axis_at_298_K_Å": {"Ni": 0.068, "Pt": 0.055}, "rms_displacement_along_one_axis_at_0_K_Å": {"Ni": 0.04, "Pt": 0.027}}, "structure": {"cell": {"a": 7.119}, "sites": [["Ni", "4a", 0, 0, 0], ["Ni", "24d", 0, 0.25, 0.25], ["Pt", "4b", 0.5, 0.5, 0.5]], "relaxed_in": "r²SCAN", "starting_structure": "a calculated one from the Alexandria database"}, "ground_state": {"method": "r²SCAN", "program": "dft", "energy_above_hull_meV_per_atom": 10, "magnetic_order": "ferromagnetic"}, "notes_on_the_results": {"notes": ["The zone's boundary is listed only where a wave doubles the cell. The softest mode there has 62% of its kinetic energy on Pt and 38% on Ni, and moves the atoms mostly across the wavevector. Pt moves furthest.", "The spectrum has no gap wider than 6 cm⁻¹.", "The forces are those of its calculated ferromagnetic order at 0 K."]}, "run_times": {"this_property": ["r²SCAN single point (8 atoms, 1,024 k-points, spin-polarised): 33 s on 4 vCPUs (Intel Xeon).", "r²SCAN single point, 19 runs (spin-polarised): from 1.9 min (8 atoms, 1,024 k-points) to 19 min (32 atoms, 256 k-points) on 16 vCPUs (AMD EPYC), summing to 3.0 h.", "phonopy, phonon spectrum and thermal properties from given force constants (8 atoms): 2 s on 4 vCPUs (Intel Xeon).", "phonopy, phonon density of states from given force constants (8 atoms): 2 s on 4 vCPUs (Intel Xeon).", "phonopy, phonon dispersion from given force constants (8 atoms): 2 s on 4 vCPUs (Intel Xeon).", "Together these used 47 vCPU-hours."]}}